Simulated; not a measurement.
{"formula": "Sr3BiN", "space_group": "Pm-3m", "property": "point defect", "of": {"defect": "Sr vacancy"}, "method": {"name": "HSE06 supercell at one k-point, with the atoms held where r²SCAN+rVV10 left them after a search in PBEsol, and corrected for its size", "program": "VASP 6.6.1, with our DFT code for the band gap and the permittivities, and pydefect 0.10.1 for the correction", "known_error": "This sort of defect wasn't checked systematically, but donors' levels deeper than 0.1 eV were 0.3 eV from measured ones on average, and anion vacancies' 0.5 eV."}, "notes": ["Charges from +2 to −2 were calculated, in a supercell of 50 atoms whose images lie 11.6 Å apart. There, at one mean-value k-point, away from Γ, VASP relaxed twelve defect structures with PBEsol, and then, with r²SCAN+rVV10, the best at each charge that the defect held. A relaxation stops, often at its first step in the second functional, once it is predicted to gain under 4 meV more in the first or 8 meV in the second, and that gain is counted. One that runs out of steps may have up to 50 meV left. The size correction (after Kumagai and Oba) uses a static permittivity of 28.", "At a charge of 0 or above, the vacancy's holes can bond the anions around it in many ways. So further starting structures brought those anions together, or moved one towards the empty site. The most promising new structures, if any, were also relaxed in r²SCAN+rVV10, and count where it finds them clearly lower. A still lower one isn't ruled out.", "Only the nearest neighbours are listed, so longer bonds may be left out.", "The remaining notes are on the crystal's structure and ground state.", "The ground state's two gaps alone don't show whether spin–orbit coupling has inverted the bands.", "Without spin–orbit coupling, the gap in r²SCAN+rVV10 of a compound of Pb, Bi or Po can be far wider than the real one, as it is in PbTe and Bi₂Te₃.", "With spin–orbit coupling a gap in r²SCAN+rVV10 is usually too narrow, unless the bands are inverted, so it needn't be nearer the real one than the gap without."], "caution": "Some of these results are doubtful; see the notes after them.", "values": {"host_band_gap_eV": 0.92}, "structure": {"cell": {"a": 5.199}, "sites": [["Sr", "3c", 0, 0.5, 0.5], ["Bi", "1a", 0, 0, 0], ["N", "1b", 0.5, 0.5, 0.5]], "relaxed_in": "r²SCAN+rVV10", "starting_structure": "a calculated one from the Materials Project"}, "ground_state": {"method": "r²SCAN+rVV10", "program": "our DFT code", "energy_above_hull_meV_per_atom": 0, "magnetic_order": "none"}, "notes_on_the_results": {"notes": ["VASP then ran HSE06 on five of the defect's structures and on the perfect cell, with the atoms held. Those are the states that were stable in r²SCAN or might become so, and the hybrid hasn't tested any other charge. The valence-band top is the perfect cell's highest level, moved by r²SCAN's step from its k-point to the true top, and the gap of 0.9 eV is HSE06's by our DFT code. These values leave out spin–orbit coupling, which narrows the ground state's gap by 0.21 eV.", "As the Fermi level rises through the gap, the defect's charge seems to go from +1 to −2. (+1/−2) isn't settled: at a charge of 0, a further electron may well be held like the one before it, but this method can't show by how much. The charge of −2 may not be stable at all, since the state at a charge of 0 may lie lower.", "Counting from the valence-band top, the study from r²SCAN+rVV10's energies, in the same gap, has (+1/−1) at 0.02 eV; (−1/−2) shallow, about 0.023 eV from the valence-band top by a hydrogen-like model.", "At a charge of −2, its 2 nearest N (at first 2.60 Å away) move about 0.2 Å outwards. At a charge of +1, with one unpaired electron and 79% of the atoms' spin on two N, one N atom nearby moves 4.2 Å, into the empty site, and then has 1 N at 1.30 Å.", "At a charge of +1, HSE06 leaves a force of 1.9 eV/Å, net of any in the perfect cell, on an atom, so that state might gain up to some tenths of an eV by relaxing.", "These further numbers aren't settled. By HSE06's own states, at +1, 0, −1 and −2, (+1/−2) lies 0.34 eV above the valence-band top, and (+1/0) lies 1.92 eV inside the conduction band.", "The remaining notes are on the crystal's structure and ground state.", "Learned potentials relaxed some other structures of this formula and put them higher, and DFT didn't calculate them, so one may still be lower."]}, "run_times": {"this_property": ["Our DFT code, r²SCAN single point, 2 runs (5 atoms): 5 s (54 k-points) and 6 s (256 k-points) on 4 vCPUs (AMD EPYC).", "Our DFT code, r²SCAN single point with band energies, 3 runs (5 atoms): from 5 s (256 k-points, bands at 2 k-points) to 10 s (256 k-points, bands at 44 k-points) on 4 vCPUs (AMD EPYC), summing to 21 s.", "Our DFT code, HSE06 single point (5 atoms, 108 k-points): 14 s on 16 vCPUs (AMD EPYC).", "Our DFT code, r²SCAN DFPT Γ-point phonons, permittivity and Born charges with their ground state (5 atoms, 256 k-points, 2,048-point k-mesh for the density and further k-points of its own for the field's response): 26 s on 16 vCPUs (AMD EPYC).", "pydefect, finite-size charge corrections, 18 runs: 2 to 3 s each on 4 vCPUs (AMD EPYC), summing to 42 s.", "Its runs, timed or not, include those on the perfect crystal, and the semilocal search for the defect's structures."]}}